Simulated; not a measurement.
{"formula": "ZnMo2O4", "space_group": "Fd-3m", "property": "vacancy", "of": {"defect": "Mo vacancy", "charge": 0}, "method": {"name": "r²SCAN+U (U = 2.7 eV on Mo) supercell, relaxed in a fixed cell", "program": "dft", "known_error": ""}, "notes": ["It is in an antiferromagnetic supercell of 112 atoms that repeats every 12.3 Å.", "With a U, the energy of elemental Mo has a shift that is fitted to measured formation enthalpies.", "In the compound the chemical potential of Mo is at most its element's, and wherever it is lower, the vacancy costs less by as much.", "Only the neutral defect was calculated, though in a crystal with a gap a charged one may cost less.", "The remaining notes are on the crystal's structure and ground state.", "The gap in r²SCAN+U may be too narrow, but a U on Mo or W can also open a gap in a crystal that is really a metal.", "r²SCAN+U can choose the wrong magnetic order, or give one to a crystal that really has none."], "caution": "The crystal's structure or ground state is in some doubt; see the notes after the results.", "values": {"formation_energy_with_its_atom_put_in_its_element_eV": 2.72, "element_as": "Mo's fitted energy", "change_of_net_moment_muB": 2.0}, "structure": {"origin_choice": 2, "cell": {"a": 8.763}, "sites": [["Zn", "8a", 0.125, 0.125, 0.125], ["Mo", "16d", 0.5, 0.5, 0.5], ["O", "32e", 0.2558, 0.2558, 0.2558]], "relaxed_in": "r²SCAN+U (U = 2.7 eV on Mo)", "starting_structure": "a calculated one from the Materials Project"}, "ground_state": {"method": "r²SCAN+U", "program": "dft", "energy_above_hull_meV_per_atom": 0, "magnetic_order": "antiferromagnetic"}, "notes_on_the_results": {"notes": ["A magnetic order or a slight distortion makes its Mo atoms unlike, and this is the cheapest that was calculated.", "Relaxing moves the nearest atoms: 6 O by 0.17 Å outwards on average.", "The crystal's gap in r²SCAN+U is 2.44 eV, and the vacancy leaves 3.0 empty states in it, about 1.5 eV above the valence band (from 1.3 to 1.7 eV in this cell). Its filled levels lie up to about 0.2 eV above the valence band.", "If Mo's charge in the crystal is +3, as was assumed, its vacancy leaves three holes. A U can hold them on single atoms, so relaxations were started with them on chosen atoms, and with none chosen. In the lowest, they go mainly to 3 Mo at 3.1 Å from the empty site. The moment within those atoms' spheres is 1.0 μB, against 1.7 in the crystal. Of the three starts, two ended in that state. The start with none chosen ended with them partly on 4 Mo at 3.1 Å, 0.27 eV higher, and with a net moment of 0.0 μB in the cell against the lowest's 2.0. No start put a lone hole on a single anion. Other placements may be lower.", "A learned potential (PET-OMat) gave DFT its first guesses, and found no other low minimum by pushing the atoms around this vacancy. Five further starting structures for DFT, on one of the sites, had a new bond or two between the vacancy's anions, or one anion moved into the empty site. Those gave no clearly lower form. Also relaxed: another Mo, at the same energy (its largest move is O's 0.26 Å); a third Mo, at the same energy (its largest move is O's 0.26 Å).", "The remaining notes are on the crystal's structure and ground state.", "The crystal's relaxation began in space group R-3m with 14 atoms in the primitive cell, and ended within 0.03 Å of the higher symmetry of space group Fd-3m.", "In its magnetic order, a distortion strains the crystal by up to 0.9% and shifts atoms by up to 0.04 Å, which is averaged out in the structure that is given.", "A U works against bonds between atoms of Mo or W, and favours moments in their place. In this crystal, atoms of Mo or W have moments, and their polyhedra share edges or faces. Not all such neighbours really bond. But if these do, their moments, their couplings and the gap may be false, and a form with shorter bonds may be more stable. An oxide may also seem much more stable than it is: of 36 with such moments, the U lowered the energy above the hull in 28, and by over 100 meV per atom in 11."]}, "run_times": {"this_property": ["The learned potential PET-OMat, relaxations of a supercell with a vacancy (111 atoms, 3 defect positions): 2.8 min on 16 vCPUs (AMD EPYC).", "r²SCAN+U relaxation in a fixed cell, 25 runs (6 k-points, spin-polarised): from 68 s (111 atoms, 7 steps) to 16 min (111 atoms, 21 steps) on 16 vCPUs, summing to 2.6 h.", "r²SCAN+U single point, 2 runs (28 atoms, spin-polarised): 22 s (24 k-points) and 54 s (64 k-points) on 4 vCPUs (AMD EPYC).", "r²SCAN+U single point, 3 runs (111 atoms, 16 k-points, spin-polarised): 96 s to 6.2 min each on 16 vCPUs, summing to 11 min.", "Together these used 46 vCPU-hours.", "Its runs, timed or not, include those on the perfect crystal, but not any shared ones behind its element's energy."]}}